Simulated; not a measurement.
{"formula": "LiAgNpBr6", "space_group": "P-31c", "property": "orbital make-up of the electronic states", "method": {"name": "r²SCAN+U (U = 1 eV on Np), with Löwdin's projections of the states", "program": "dft", "known_error": "We haven't tested it with a U on an f shell, and without a U another choice of orbitals often changes a share by 10 to 60% of itself, and typically moves a centre by 0.1 eV, or by 0.3 for an early metal's d and 0.7 for a metal's p."}, "notes": ["The DFT code projects the states on free atoms' orbitals, made orthogonal by Löwdin's method, and our own script averages over energy, so counts and shares are approximate.", "A shell's centre is the mean energy of the middle 80% of its filled states, over all its element's atoms, and its marks are the means around their 10% and 90% points. Its count includes its share of the bonds, so a formally empty shell has one too.", "Energies are from the valence-band top, and states are counted down to −12 eV, or −17 for Np 6d and Br 4p. A shell may have gaps between its marks, so its centre is a mean and needn't be a level. Weight in a distant band can pull a mark far out, and the centre too.", "The U lowers the filled states of the shell that it acts on and raises the empty ones, so these figures depend on its size.", "In reality the 5f states of Np are much changed by spin–orbit coupling and by correlation, which are left out, so their figures are only a rough guide.", "The shares of the highest filled and the lowest empty state are means over any states that are degenerate with them. Those within 0.3 eV can differ, since a flatter band nearby can outweigh that state.", "The rest of the states lies in shells that aren't named, such as most elements' outer s, or in no orbital, as between the atoms. Most metals' empty p shells aren't projected on, so their neighbours' counts and shares take in part of that weight.", "The d shell of Np is wide enough to take in part of the neighbours' states, so its weight in the filled states can be too high.", "These states are calculated without spin–orbit coupling, which would split Br 4p.", "The remaining notes are on the crystal's structure and ground state.", "The ground state's moments on neptunium are the spins alone, without the orbital moments that spin–orbit coupling brings. The real moments on neptunium, and their order, may be quite different, or they may vanish.", "r²SCAN+U can choose the wrong magnetic order, or give one to a crystal that really has none."], "caution": "The crystal's structure or ground state is in some doubt; see the notes after the results.", "structure": {"cell": {"a": 6.928, "c": 12.805}, "sites": [["Li", "2c", "1/3", "2/3", 0.25], ["Ag", "2b", 0, 0, 0], ["Np", "2d", "2/3", "1/3", 0.25], ["Br", "12i", 0.0022, 0.3454, 0.1268]], "relaxed_in": "r²SCAN+U (U = 1 eV on Np)", "starting_structure": "a calculated one from the Alexandria database"}, "values": {"filled_shells": {"Ag 4d": {"electrons_per_atom": 9.9, "centre_eV": -1.8, "lower_mark_eV": -3.1, "upper_mark_eV": -0.4}, "Np 6d": {"electrons_per_atom": 2.2, "centre_eV": null, "lower_mark_eV": null, "upper_mark_eV": -1.2}, "Np 5f": {"electrons_per_atom": 3.8, "centre_eV": -1.33, "lower_mark_eV": -2.1, "upper_mark_eV": -0.5}, "Br 4p": {"electrons_per_atom": 5.4, "centre_eV": -1.82, "lower_mark_eV": -3.2, "upper_mark_eV": -0.5}}, "shares_within_0.3_eV_of_the_valence_band_top_percent": {"Br 4p": 58, "Ag 4d": 32, "Np 5f": 7, "Np 6d": 1, "the rest": 2}, "shares_within_0.3_eV_of_the_conduction_band_bottom_percent": {"Np 5f": 82, "Br 4p": 15, "the rest": 2}, "shares_of_the_highest_filled_state_percent": {"Br 4p": 61, "Ag 4d": 34, "Np 5f": 3, "Np 6d": 1, "the rest": 2}, "shares_of_the_lowest_empty_state_percent": {"Np 5f": 87, "Br 4p": 9, "the rest": 4}, "other_spins_edge_below_the_valence_band_top_eV": 0.02, "other_spins_edge_above_the_conduction_band_bottom_eV": 0.87, "top_and_bottom_have_opposite_spins": true}, "ground_state": {"method": "r²SCAN+U", "program": "dft", "energy_above_hull_meV_per_atom": 7, "magnetic_order": "ferromagnetic", "kind_of_order_is_decided_in_this_method": false}, "notes_on_the_results": {"notes": ["Part of Np 6d lies far down, among the s bands, which pull its lower mark down to −14.0 eV, and can pull its centre too, which comes out at −4.08 eV, so neither is given as a value.", "The remaining notes are on the crystal's structure and ground state.", "The magnetic order is undecided, since the lowest states are too close to rank with confidence.", "The gap depends on the order: in r²SCAN+U and on the same k-points, another state, with opposed spins and no net moment, has a gap that is 0.07 eV wider.", "The electrons with a U may settle in several states, and this is the lowest that a search found in this cell."]}, "run_times": {"this_property": ["r²SCAN+U single point with density of states (18 atoms, 75 k-points, 500-point k-mesh for the density of states, spin-polarised): 48 s on 16 vCPUs (Intel Xeon)."]}}